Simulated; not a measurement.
{"material": "amorphous Al₈₀B₂₀ oxide", "nominal_atomic_percent": {"Al": 32.0, "B": 8.0, "O": 60.0}, "how_its_cells_were_made": "The learned potential PET-MAD-S 1.6 cooled 6 melts of about 100 atoms (starting temperature 3400 to 4000 K) at 93 to 110 K/ps, with its pressure corrected to DFT's, to 45% of their starting temperature, and then to 300 K in a few ps. VASP, in r²SCAN+rVV10 without spin, then relaxed each glass's atoms and volume at 0 K. Springs kept the hot anions from pairing. So fast a quench leaves more disorder than a real glass has, and the composition may really crystallise or unmix.", "cell": "Number 6 of 6. One cell's values scatter about the glass's.", "atoms_in_the_cell": {"Al": 32, "B": 8, "O": 60}, "structure": {"method": "A learned potential's quench, last relaxed in r²SCAN+rVV10 by our DFT code.", "cubic_cell_side_angstrom": 10.098, "positions_angstrom": {"Al": [[1.06, 8.95, 6.02], [7.93, 0.91, 6.03], [6.07, 4.19, 9.12], [9.75, 4.54, 4.2], [1.82, 3.04, 3.29], [0.69, 3.3, 0.04], [3.16, 1.74, 6.33], [6.7, 3.23, 4.04], [0.77, 8.79, 3.09], [0.35, 2.79, 6.98], [10.03, 0.44, 8.23], [6.65, 5.33, 6.12], [4.51, 1.35, 9.56], [6.52, 8.21, 7.1], [0.79, 7.62, 0.71], [3.26, 5.8, 9.17], [8.48, 7.73, 5.13], [7.4, 5.97, 2.81], [4.03, 8.26, 0.63], [5.9, 2.33, 1.43], [2.33, 6.11, 3.04], [0.76, 7.46, 8.17], [7.13, 0.19, 9.13], [3.24, 3.78, 0.77], [9.33, 0.37, 1.04], [8.47, 3.46, 1.35], [8.59, 5.95, 9.86], [3.61, 7.06, 6.16], [6.31, 7.23, 10.04], [5.85, 2.4, 6.95], [6.45, 8.78, 2.73], [5.39, 9.69, 5.16]], "B": [[2.19, 0.52, 4.17], [9.86, 1.42, 3.94], [4.12, 4.7, 6.54], [3.53, 8.2, 3.45], [9.78, 5.47, 6.36], [4.86, 4.78, 2.65], [2.64, 0.12, 8.99], [7.59, 0.8, 3.16]], "O": [[0.9, 7.04, 2.4], [9.52, 6.14, 5.14], [9.4, 4.45, 0.14], [2.13, 0.22, 5.6], [3.49, 4.83, 2.34], [7.05, 1.05, 7.6], [9.57, 1.24, 6.64], [0.06, 2.73, 3.9], [7.43, 6.88, 6.41], [4.28, 3.38, 6.37], [3.57, 9.81, 9.97], [2.07, 4.45, 9.68], [2.5, 9.3, 3.47], [5.72, 8.42, 1.2], [7.34, 2.18, 2.65], [2.08, 7.76, 6.83], [1.83, 2.82, 6.22], [7.28, 9.29, 5.82], [4.89, 5.62, 5.8], [5.28, 2.59, 8.63], [0.08, 5.95, 7.51], [1.75, 3.03, 1.53], [9.59, 4.11, 6.1], [6.98, 5.84, 9.07], [4.18, 2.29, 0.93], [4.83, 8.66, 3.77], [6.74, 8.58, 8.78], [4.91, 8.31, 6.4], [6.91, 2.28, 5.45], [8.82, 0.15, 9.49], [5.65, 5.83, 2.59], [4.51, 4.7, 9.9], [9.54, 2.09, 1.12], [3.05, 7.1, 4.39], [7.68, 6.65, 1.15], [4.55, 7.13, 9.49], [9.67, 7.31, 9.6], [3.31, 5.52, 7.35], [2.83, 1.73, 3.92], [2.03, 7.17, 9.6], [8.7, 4.65, 2.71], [0.74, 0.56, 3.57], [7.53, 7.58, 3.62], [8.02, 9.97, 2.14], [0.41, 2.29, 8.68], [6.37, 0.27, 3.66], [0.45, 9.24, 1.39], [4.77, 0.98, 6.05], [10.06, 8.55, 4.67], [5.33, 3.49, 2.95], [6.62, 4.09, 7.34], [6.88, 3.54, 0.56], [6.11, 0.88, 0.28], [1.38, 9.79, 8.94], [7.18, 4.83, 4.53], [3.35, 7.59, 2.12], [3.2, 1.11, 8.23], [8.61, 0.91, 4.24], [9.94, 8.86, 7.31], [1.42, 4.74, 3.78]]}}, "density": {"method": "The volume that VASP's r²SCAN+rVV10 gave after the learned potential's quench.", "known_error": "It was 4% from the measured density (root mean square) in 45 oxide glasses and dense films.", "g_per_cm3": 3.08}, "thermal_conductivity": {"method": "Calculated by the harmonic theory of Allen and Feldman, in r²SCAN+rVV10 without spin, by our plane-wave PAW DFT code. That relaxed the cell's atoms again at its volume, to 0.003 eV/Å, and found its force constants by perturbation theory, at 500 eV and Γ. They were interpolated to 4×4×4 wavevectors, with the long-ranged forces of the Born charges. A mode's diffusivity sums its couplings to the others by the heat flux, and we gave that sum's delta function a Gaussian's standard deviation of 1.6 meV, which is four spacings of the lower half of the modes. The modes have Bose–Einstein statistics, and the structure is frozen at every temperature. Anharmonicity, the long free paths of sound waves, any electrons' heat and a film's interfaces are left out.", "known_error": "It usually reads low, and it failed its check on films. For about 55 bulk oxide glasses at room temperature, it gave a median 0.8 of the measured value, and 0.65 to 1.1 for eight in ten. About a quarter of those were measured as diffusivities, which we multiplied by our own heat capacities. For 19 oxide and nitride films the median was 0.8 too, but that range was 0.5 to 1.6, and it predicted the changes between one laboratory's films no better than assuming none. In–Zn and In–Ga–Zn oxides read 0.45 to 0.75, and no oxide of Hf or Zr could be checked. Other temperatures are nearly unchecked, and the cold values can be much lower still, as Si₃N₄'s was at 100 K.", "cautions": ["Some of these results are doubtful; see the notes after them."], "at_300_k_w_per_m_k": 1.42, "along_x_y_and_z_at_300_k_w_per_m_k": [1.42, 1.46, 1.39], "by_temperature_w_per_m_k": {"100 K": 0.544, "150 K": 0.858, "200 K": 1.1, "250 K": 1.29, "300 K": 1.42, "400 K": 1.6, "500 K": 1.71, "600 K": 1.77}, "notes_on_the_results": {"cautions": ["In this cell, halving or doubling the Gaussian changes the value at 100 K by 11%."]}}, "dielectric_response": {"method": "Perturbation theory in r²SCAN+rVV10 by our DFT code, on a shifted 2×2×2 mesh, with the ions' part from the harmonic modes at Γ. One soft mode can dominate that part in a cell.", "known_error": "These weren't themselves checked against measurements. In 356 oxide cells both constants were a median 2% above those of a method in VASP, whose static constant erred by about 25% against measured oxides. That one was 1.6 to 1.8 times too high for five of nine films with much La or Zr, and only 0.4 to 0.6 of the four highest measured constants, those of Nb₂O₅, SrTa₂O₆, LaLuO₃ and a bismuth borate.", "electronic_dielectric_constant": 2.77, "static_dielectric_constant": 7.47, "mean_born_charges_e": {"Al": 2.8, "B": 2.24, "O": -1.79}}, "run_times": ["r²SCAN+rVV10 relaxation, perturbation theory with a field and Allen–Feldman sums in our DFT code (100 atoms): 328 s on 16 vCPUs (AMD EPYC)."]}